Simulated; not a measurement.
{"formula": "Ta14Ni", "space_group": "P4_2/mnm", "property": "electric field gradients and quadrupole couplings", "method": {"name": "r²SCAN", "program": "our DFT code", "known_error": "In our tests on 74 crystals, 83 quadrupole couplings of various elements lay typically 10% from the measured ones, and within 25% four times in five, though small ones can be far off."}, "notes": ["The gradients are for atoms at rest. Vzz is the tensor's principal value of largest size. A coupling is the size of eQVzz/h, for the isotope's tabulated quadrupole moment Q (Stone, IAEA, INDC(NDS)-0833, 2021). A site's number counts its element's sites in the structure's order.", "Spin–orbit coupling is left out, which can move the gradients at and beside Ta. In our tests it moved some heavy elements' by next to nothing, and Bi's in Bi₂Se₃ by over half.", "The gradient at Ni is less sure than the known error says. In our repeats of gradients over 0.3 × 10²¹ V/m² that passed our other checks, our DFT code's and VASP's sizes differed by over a quarter at 17 of 48 sites of Ni and 12 of 44 of Ir, against 4% of all others."], "caution": "Some of these results are doubtful; see the notes after them.", "structure": {"cell": {"a": 10.07, "c": 5.283}, "sites": [["Ta", "4f", 0.3986, 0.3986, 0], ["Ta", "8i", 0.0637, 0.7465, 0], ["Ta", "8i", 0.1304, 0.4654, 0], ["Ta", "8j", 0.1846, 0.1846, 0.2521], ["Ni", "2a", 0, 0, 0]], "relaxed_in": "r²SCAN", "starting_structure": "a calculated one from the Open Quantum Materials Database"}, "values": {"sites": {"Ta1": {"Vzz_1e21_V_per_m2": -5.99, "asymmetry": 0.26, "isotope": "181Ta", "quadrupole_coupling_size_MHz": 459, "highest_NQR_line_MHz": 97.8}, "Ta2": {"Vzz_1e21_V_per_m2": 11.7, "asymmetry": 0.01, "isotope": "181Ta", "quadrupole_coupling_size_MHz": 896, "highest_NQR_line_MHz": 192}, "Ta3": {"Vzz_1e21_V_per_m2": 11.5, "asymmetry": 0.71, "isotope": "181Ta", "quadrupole_coupling_size_MHz": 880, "highest_NQR_line_MHz": 178}, "Ta4": {"Vzz_1e21_V_per_m2": 18.4, "asymmetry": 0.68, "isotope": "181Ta", "quadrupole_coupling_size_MHz": 1410, "highest_NQR_line_MHz": 288}, "Ni": {"Vzz_1e21_V_per_m2": -1.9, "asymmetry": 0.91, "Vzz_axis": "at right angles to c", "isotope": "61Ni", "quadrupole_coupling_size_MHz": 7.44, "highest_NQR_line_MHz": 4.2}}}, "ground_state": {"method": "r²SCAN", "program": "our DFT code", "energy_above_hull_meV_per_atom": 40, "magnetic_order": "none"}, "notes_on_the_results": {"notes": ["By Löwdin's projections, Ni's d orbitals hold 8.70 electrons, and dxy + dx²−y² − (dxz + dyz)/2 − dz² is −0.03, with z along the axis of Vzz. These counts move charge from anions to cations, so they compare only between sites with like neighbours, and to about 0.03 electron. A positive imbalance makes Vzz more positive, but uneven p orbitals, which aren't counted, often outweigh it.", "At Ta1, Ta2, Ta3 and Ta4, a coarser mesh of k-points may change the gradient by up to a quarter, or by 0.04 × 10²¹ V/m² where it is small.", "Where the asymmetry is near 1, Vzz's sign and axis say little."]}, "run_times": {"this_property": ["Our DFT code, r²SCAN single point with electric field gradients, 2 runs (30 atoms): 27 s (90 k-points) and 43 s (180 k-points) on 16 vCPUs (Intel Xeon).", "Our DFT code, r²SCAN single point (30 atoms, 160 k-points): 67 s on 16 vCPUs (Intel Xeon).", "Together these used 37 vCPU-minutes."]}}